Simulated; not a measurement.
{"formula": "Sr3V2O6", "space_group": "P-1", "property": "phonon spectrum", "method": {"name": "harmonic phonons by finite displacements in r²SCAN+U", "program": "The DFT code for the forces and phonopy 4.13 for the interpolation, with our own scripts for the force constants and sums", "known_error": "In our tests of r²SCAN on magnetic insulators, mostly with a U, the highest optical frequency at Γ, without any longitudinal shift, was typically 1% from the measured one and at worst 35% (17 crystals), and the entropy, which lacks the spins' part, up to 22% too low (4)."}, "notes": ["The force constants are from frozen waves at 8 distinct wavevectors, on a superlattice that is at least 13 Å across.", "Its magnetic state has less symmetry than its space group, as has any distortion that comes with it, which can split modes, and where it makes two kinds of one named point, the softer is listed.", "The LO–TO splitting is from Born charges and ε∞ found by perturbation theory with PBEsol+U, on the crystal as relaxed in PBEsol+U, with a U of 2.4 eV on V, so the longitudinal modes and the highest frequency are less sure than the rest.", "The sums over the modes are given whether or not the crystal survives to each temperature, and leave out anharmonicity, thermal expansion and the spins' part.", "An instability between the calculated wavevectors could be missed, as could a weak one to a uniform strain.", "The Debye temperature is that of a Debye spectrum with the same mean frequency, and can lie far from the usual one, which rests on the sound waves.", "The dispersion's lines are in the reciprocal axes of the conventional cell, and run from Γ up to the wave that doubles the primitive cell. A point with * is interpolated, which is least sure for the lowest branches, and can make a real mode imaginary. At ζ = 0 the longitudinal modes have their shift for that direction.", "Wavevectors q are in the reciprocal axes of the conventional cell.", "The remaining notes are on the crystal's structure and ground state.", "In our tests on oxides, the gap in r²SCAN with a U missed measured ones by 0.5 eV on average, and was about as often too wide as too narrow.", "r²SCAN+U can choose the wrong magnetic order, or give one to a crystal that really has none.", "With a U, an order of the d orbitals can distort a crystal far more than it really does."], "caution": "Some of these results are doubtful; see the notes after them.", "values": {"has_imaginary_modes": false, "highest_frequency_cm-1": 633, "optical_frequencies_at_gamma_cm-1": [51, 114, 121, 123, 126, 127, 127, 131, 145, 147, 148, 152, 165, 167, 171, 172, 173, 193, 201, 203, 204, 210, 215, 216, 218, 231, 242, 258, 263, 268, 282, 302, 307, 310, 323, 325, 330, 339, 347, 367, 373, 382, 385, 386, 387, 398, 406, 411, 420, 472, 474, 478, 486, 498, 514, 516, 538, 540, 546, 546, 567, 576, 627], "frequencies_at_zone_boundary_cm-1": {"q = (0, 1/2, 1/2)": [42, 76, 91, 99, 109, 117, 118, 120, 124, 131, 131, 136, 139, 150, 157, 158, 162, 165, 167, 168, 179, 192, 195, 205, 210, 215, 217, 219, 230, 252, 255, 259, 283, 284, 296, 301, 303, 328, 329, 334, 337, 347, 363, 364, 375, 383, 393, 400, 406, 408, 428, 439, 467, 470, 481, 486, 504, 530, 534, 539, 541, 553, 577, 577, 607, 632], "q = (0, 1/2, 0)": [60, 72, 86, 89, 98, 105, 116, 119, 127, 131, 137, 142, 151, 152, 154, 155, 161, 165, 178, 181, 192, 193, 200, 201, 203, 207, 217, 226, 234, 236, 253, 254, 262, 272, 290, 297, 329, 332, 343, 344, 361, 365, 368, 371, 374, 378, 392, 394, 399, 409, 428, 432, 469, 477, 480, 484, 513, 514, 531, 531, 542, 544, 584, 597, 609, 609], "q = (0, 0, 1/2)": [74, 74, 85, 95, 103, 112, 117, 118, 127, 133, 137, 142, 145, 151, 154, 154, 165, 167, 172, 186, 194, 194, 198, 201, 206, 208, 215, 223, 234, 238, 253, 255, 264, 270, 285, 297, 330, 333, 345, 348, 364, 365, 367, 371, 375, 378, 390, 390, 405, 411, 426, 430, 471, 476, 481, 483, 510, 511, 535, 537, 544, 545, 580, 589, 609, 609], "q = (1/2, 1/2, 0)": [74, 90, 92, 100, 110, 114, 114, 119, 121, 126, 129, 137, 145, 148, 155, 157, 161, 165, 168, 172, 180, 197, 200, 206, 210, 213, 214, 220, 237, 248, 255, 258, 283, 284, 294, 295, 300, 318, 322, 329, 333, 348, 366, 368, 376, 387, 394, 397, 406, 418, 427, 436, 463, 474, 482, 484, 500, 530, 537, 543, 552, 556, 577, 581, 608, 633], "q = (1/2, 0, 0)": [80, 80, 90, 94, 107, 110, 117, 119, 129, 129, 136, 139, 150, 150, 153, 153, 171, 172, 177, 182, 185, 192, 194, 200, 202, 203, 221, 222, 239, 240, 246, 253, 267, 268, 298, 298, 318, 322, 344, 350, 356, 359, 370, 371, 376, 378, 388, 388, 410, 410, 432, 434, 474, 474, 485, 487, 511, 513, 532, 532, 538, 539, 598, 604, 611, 611], "q = (1/2, 1/2, 1/2)": [84, 86, 113, 113, 115, 115, 123, 124, 136, 136, 140, 141, 145, 146, 158, 165, 166, 167, 171, 172, 179, 179, 199, 199, 203, 204, 205, 205, 227, 229, 241, 247, 276, 279, 290, 291, 319, 325, 341, 343, 352, 352, 364, 366, 376, 376, 392, 393, 406, 411, 418, 419, 468, 469, 479, 480, 518, 519, 556, 556, 569, 569, 572, 573, 608, 608], "q = (1/2, 0, 1/2)": [90, 95, 100, 103, 108, 114, 116, 119, 120, 121, 126, 138, 145, 147, 152, 159, 161, 167, 172, 178, 189, 195, 202, 204, 208, 214, 215, 219, 240, 243, 248, 259, 283, 284, 294, 302, 307, 321, 322, 327, 329, 347, 365, 365, 377, 387, 394, 396, 408, 420, 424, 437, 464, 475, 480, 486, 500, 531, 535, 543, 545, 557, 578, 582, 605, 633]}, "dispersion_cm-1": {"(ζ, 0, 0)": {"ζ = 0": [0, 0, 0, 51, 114, 121, 124, 126, 127, 127, 131, 145, 148, 150, 155, 167, 171, 172, 173, 174, 193, 201, 204, 210, 212, 216, 217, 231, 234, 242, 258, 263, 268, 282, 302, 310, 317, 323, 330, 339, 347, 347, 369, 381, 383, 385, 387, 388, 406, 409, 420, 447, 472, 478, 484, 486, 498, 516, 519, 540, 540, 546, 567, 576, 610, 627], "ζ = 1/4*": [40, 53, 69, 78, 113, 113, 120, 124, 125, 130, 131, 143, 149, 157, 157, 159, 163, 168, 172, 179, 191, 197, 203, 203, 210, 214, 219, 230, 237, 244, 246, 260, 264, 270, 300, 304, 321, 329, 339, 342, 348, 354, 366, 371, 379, 384, 392, 393, 404, 407, 426, 442, 471, 478, 485, 486, 501, 517, 525, 530, 541, 550, 572, 595, 611, 622], "ζ = 1/2": [80, 80, 90, 94, 107, 110, 117, 119, 129, 129, 136, 139, 150, 150, 153, 153, 171, 172, 177, 182, 185, 192, 194, 200, 202, 203, 221, 222, 239, 240, 246, 253, 267, 268, 298, 298, 318, 322, 344, 350, 356, 359, 370, 371, 376, 378, 388, 388, 410, 410, 432, 434, 474, 474, 485, 487, 511, 513, 532, 532, 538, 539, 598, 604, 611, 611]}, "(0, ζ, 0)": {"ζ = 0": [0, 0, 0, 51, 114, 121, 123, 126, 127, 127, 131, 146, 148, 149, 152, 165, 167, 171, 172, 173, 193, 203, 204, 210, 213, 216, 218, 224, 231, 242, 260, 264, 268, 282, 302, 310, 316, 323, 330, 339, 347, 356, 372, 380, 383, 385, 387, 393, 399, 406, 414, 454, 473, 478, 480, 486, 498, 515, 526, 540, 542, 546, 567, 576, 609, 627], "ζ = 1/4*": [39, 48, 53, 81, 110, 115, 119, 120, 125, 128, 129, 136, 150, 154, 157, 158, 162, 168, 173, 182, 191, 200, 202, 207, 209, 213, 221, 226, 235, 244, 248, 257, 264, 271, 298, 303, 326, 334, 338, 343, 344, 361, 369, 374, 377, 385, 391, 395, 399, 404, 420, 446, 470, 477, 482, 484, 503, 517, 527, 535, 539, 555, 566, 591, 605, 622], "ζ = 1/2": [60, 72, 86, 89, 98, 105, 116, 119, 127, 131, 137, 142, 151, 152, 154, 155, 161, 165, 178, 181, 192, 193, 200, 201, 203, 207, 217, 226, 234, 236, 253, 254, 262, 272, 290, 297, 329, 332, 343, 344, 361, 365, 368, 371, 374, 378, 392, 394, 399, 409, 428, 432, 469, 477, 480, 484, 513, 514, 531, 531, 542, 544, 584, 597, 609, 609]}, "(0, 0, ζ)": {"ζ = 0": [0, 0, 0, 51, 114, 121, 124, 126, 127, 127, 131, 147, 148, 149, 153, 167, 171, 171, 172, 173, 193, 202, 204, 210, 215, 216, 216, 223, 231, 243, 260, 263, 268, 282, 302, 310, 315, 323, 330, 339, 347, 366, 368, 375, 385, 386, 387, 393, 401, 406, 413, 456, 472, 477, 478, 486, 498, 516, 524, 540, 546, 546, 567, 576, 599, 627], "ζ = 1/4*": [40, 52, 58, 79, 115, 115, 117, 123, 125, 129, 133, 141, 149, 153, 155, 158, 163, 166, 173, 178, 196, 199, 205, 207, 210, 212, 218, 228, 231, 243, 248, 259, 265, 269, 294, 303, 326, 336, 338, 345, 347, 367, 369, 373, 375, 384, 388, 397, 401, 405, 419, 445, 470, 476, 482, 484, 502, 515, 529, 539, 542, 556, 563, 591, 596, 622], "ζ = 1/2": [74, 74, 85, 95, 103, 112, 117, 118, 127, 133, 137, 142, 145, 151, 154, 154, 165, 167, 172, 186, 194, 194, 198, 201, 206, 208, 215, 223, 234, 238, 253, 255, 264, 270, 285, 297, 330, 333, 345, 348, 364, 365, 367, 371, 375, 378, 390, 390, 405, 411, 426, 430, 471, 476, 481, 483, 510, 511, 535, 537, 544, 545, 580, 589, 609, 609]}}, "density_of_states": {"bin_width_cm-1": 40, "percent_of_modes": [0, 2, 7, 14, 10, 10, 6, 5, 8, 9, 6, 4, 5, 7, 4, 3]}, "mean_frequency_cm-1": 300, "mean_frequency_by_element_cm-1": {"Sr": 148, "V": 287, "O": 381}, "debye_temperature_of_the_mean_frequency_K": 576, "widest_gap_cm-1": 7, "branch_groups": [{"branches": 56, "range_cm-1": [0, 490], "kinetic_energy_percent": {"O": 48, "Sr": 32, "V": 20}}, {"branches": 10, "range_cm-1": [497, 633], "kinetic_energy_percent": {"O": 89, "V": 10}}], "zero_point_energy_meV_per_atom": 55.9, "vibrational_free_energy_meV_per_atom": {"50 K": 56, "100 K": 54, "200 K": 44, "298 K": 25, "600 K": -71, "1000 K": -255}, "vibrational_entropy_J_per_K_mol_atoms": {"50 K": 1.3, "100 K": 5.4, "200 K": 14.5, "298 K": 22.0, "600 K": 37.7, "1000 K": 50.0}, "isochoric_heat_capacity_J_per_K_mol_atoms": {"50 K": 3.2, "100 K": 9.2, "200 K": 17.0, "298 K": 20.5, "600 K": 23.7, "1000 K": 24.5}, "isochoric_specific_heat_at_298_K_J_per_g_K": 0.489, "mean_on_site_force_constant_N_per_m": {"Sr": 130, "V": 299, "O": 155}, "rms_displacement_along_one_axis_at_298_K_Å": {"Sr": 0.077, "V": 0.071, "O": 0.088}, "rms_displacement_along_one_axis_at_0_K_Å": {"Sr": 0.038, "V": 0.039, "O": 0.058}, "rms_displacement_by_axis_at_298_K_Å": {"Sr": {"a": 0.077, "b": 0.077, "c": 0.077}, "V": {"a": 0.076, "b": 0.068, "c": 0.07}, "O": {"a": 0.085, "b": 0.091, "c": 0.089}}}, "structure": {"cell": {"a": 6.612, "b": 6.648, "c": 6.663, "alpha": 93.15, "beta": 93.22, "gamma": 93.22}, "sites": [["Sr", "2i", 0.117, 0.7449, 0.3833], ["Sr", "2i", 0.2485, 0.6149, 0.8854], ["Sr", "2i", 0.3819, 0.1181, 0.7536], ["V", "1a", 0, 0, 0], ["V", "1h", 0.5, 0.5, 0.5], ["V", "2i", 0.2519, 0.2447, 0.2533], ["O", "2i", 0.0227, 0.8972, 0.7106], ["O", "2i", 0.0973, 0.2864, 0.9686], ["O", "2i", 0.2128, 0.4044, 0.5339], ["O", "2i", 0.2886, 0.9688, 0.0971], ["O", "2i", 0.4005, 0.528, 0.2132], ["O", "2i", 0.4769, 0.7904, 0.6019]], "relaxed_in": "r²SCAN+U (U = 1 eV on V)", "starting_structure": "a guess, made by putting other elements into another crystal's structure, and relaxing or resizing it with learned potentials"}, "ground_state": {"method": "r²SCAN+U", "program": "dft", "energy_above_hull_meV_per_atom": 0, "magnetic_order": "antiferromagnetic"}, "notes_on_the_results": {"notes": ["The optical frequencies at Γ are without the shift of the longitudinal modes, which takes none above the highest.", "The zone's boundary is listed only where a wave doubles the cell. The softest mode there has 46% of its kinetic energy on O, 34% on Sr and 20% on V. O moves furthest.", "The forces are those of its calculated antiferromagnetic order at 0 K.", "Its d or f orbitals are ordered, and how its modes split depends on which of their states the search found.", "The remaining notes are on the crystal's structure and ground state.", "The crystal's structure is within 0.1 Å of space group C2/c.", "The crystal's relaxation began in space group R-3c with 22 atoms in the primitive cell, and didn't keep that symmetry.", "The lowest calculated mixture of competing phases rests on the fitted energy of V, with which that metal's compounds are usually off by 0.1 eV for each of its atoms, and seldom by over 0.3. Alloys and other metal-rich compounds of V are left out in r²SCAN+U, and one of them might lower the mixture."]}, "run_times": {"this_property": ["r²SCAN+U single point, 595 runs (spin-polarised): from 61 s (44 atoms, 48 k-points) to 5.0 min (88 atoms, 24 k-points) on 16 vCPUs (AMD EPYC), summing to 28 h.", "PBEsol+U single point, 3 runs (44 atoms, spin-polarised): from 25 s (20 k-points) to 39 s (64 k-points) on 16 vCPUs (AMD EPYC), summing to 96 s.", "PBEsol+U search for the lowest filling of the orbitals (44 atoms, 6 k-points, spin-polarised, light settings): 7.0 min on 4 vCPUs (AMD EPYC).", "PBEsol+U relaxation, 2 runs (44 atoms, spin-polarised): 1.9 min (64 k-points, 2 steps) and 6.7 min (40 k-points, 20 steps) on 16 vCPUs (AMD EPYC).", "PBEsol+U single point with band energies, 2 runs (44 atoms, 64 k-points, spin-polarised): 71 s (bands at 59 k-points) and 2.6 min (bands at 128 k-points) on 16 vCPUs (AMD EPYC).", "PBEsol+U DFPT permittivity and Born charges with their ground state (44 atoms, 40 k-points, 48-point k-mesh for the field's response in a reduced basis, spin-polarised): 15 min on 32 vCPUs (AMD EPYC).", "phonopy, phonon spectrum and thermal properties from given force constants (22 atoms): 7 s on 4 vCPUs (AMD EPYC).", "phonopy, phonon density of states from given force constants (22 atoms): 3 s on 4 vCPUs (AMD EPYC).", "phonopy, phonon dispersion from given force constants (22 atoms): 1 s on 4 vCPUs (AMD EPYC).", "Together these used 457 vCPU-hours."]}}